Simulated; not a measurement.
{"formula": "Mg3SeS2", "space_group": "Immm", "property": "point defect", "of": {"defect": "S vacancy"}, "method": {"name": "HSE06 supercell at one k-point, with the atoms held where r²SCAN left them after a search in PBEsol, and corrected for its size", "program": "VASP 6.6.1, with our DFT code for the band gap and the permittivities, and pydefect 0.10.1 for the correction", "known_error": "Seven anion vacancies' levels were 0.5 eV from measured ones on average."}, "notes": ["Charges from +2 to 0 were calculated, in a supercell of 54 atoms whose images lie 11.2 Å apart. There, at one mean-value k-point, away from Γ, VASP relaxed seven defect structures with PBEsol, and then, with r²SCAN, the best at each charge that the defect held. A relaxation stops, often at its first step in the second functional, once it is predicted to gain under 4 meV more in the first or 8 meV in the second, and that gain is counted. One that runs out of steps may have up to 50 meV left. The size correction (after Kumagai and Oba) uses a static permittivity of 15.5 to 17.0 by axis.", "The remaining notes are on the crystal's structure and ground state.", "The gap in r²SCAN is typically 20 to 30% too narrow, by our tests."], "caution": "Some of these results are doubtful; see the notes after them.", "values": {"host_band_gap_eV": 3.22, "stable_charges": [2, 1, 0], "further_charges_may_be_stable": true, "transition_levels": [{"charges": "+2/+1", "above_valence_band_eV": 1.9, "below_conduction_band_eV": 1.33}, {"charges": "+1/0", "above_valence_band_eV": 2.25, "below_conduction_band_eV": 0.97}]}, "structure": {"cell": {"a": 3.74, "b": 5.302, "c": 11.236}, "sites": [["Mg", "2a", 0, 0, 0], ["Mg", "4i", 0, 0, 0.3254], ["Se", "2d", 0.5, 0, 0.5], ["S", "4j", 0.5, 0, 0.1665]], "relaxed_in": "r²SCAN", "starting_structure": "a calculated one from the Alexandria database"}, "ground_state": {"method": "r²SCAN", "program": "our DFT code", "energy_above_hull_meV_per_atom": 15, "magnetic_order": "none"}, "notes_on_the_results": {"notes": ["VASP then ran HSE06 on three of the defect's structures and on the perfect cell, with the atoms held. Those are the states that were stable in r²SCAN or might become so, and the hybrid hasn't tested any other charge. The valence-band top is the perfect cell's highest level, moved by r²SCAN's step from its k-point to the true top, and the gap of 3.2 eV is HSE06's by our DFT code.", "As the Fermi level rises through the gap, the defect's charge goes from +2 to +1, then 0. (+2/+1) lies 1.90 eV above the valence-band top and 1.33 eV below the conduction-band bottom. (+1/0) lies 2.25 eV above the valence-band top and 0.97 eV below the conduction-band bottom. No negative state was found to be stable in the gap.", "Counting from the valence-band top, the study from r²SCAN's energies, in the same gap, has (+2/+1) at 1.89 eV; (+1/0) at 2.33 eV.", "At a charge of +2, its 6 nearest Mg (at first 2.59 to 2.65 Å away) move about 0.3 Å outwards. At a charge of +1, with one unpaired electron, its 6 nearest Mg (at first 2.59 to 2.65 Å away) move about 0.15 Å outwards. At a charge of 0, its 6 nearest Mg (at first 2.59 to 2.65 Å away) move about 0.05 Å inwards.", "No run was made at a negative charge, since the search stops where PBEsol shows no level of the defect's own for more electrons, so such a state isn't ruled out.", "HSE06 often makes so wide a gap too narrow, by a few tenths of an eV or, in the widest, by over 2 eV, so levels may lie further from one edge or both than is given, and one just inside the true gap may be missed."]}, "run_times": {"this_property": ["Our DFT code, r²SCAN single point (6 atoms, 72 k-points): 7 s on 4 vCPUs (AMD EPYC).", "Our DFT code, HSE06 single point with band energies (6 atoms, 72 k-points, bands at 1 k-point): 22 s on 16 vCPUs (AMD EPYC).", "Our DFT code, r²SCAN single point with band energies (6 atoms, 243 k-points, bands at 4 k-points): 10 s on 4 vCPUs (AMD EPYC).", "Our DFT code, r²SCAN DFPT Γ-point phonons, permittivity and Born charges with their ground state (6 atoms, 135 k-points, further k-points of its own for the field's response): 13 s on 16 vCPUs (AMD EPYC).", "pydefect, finite-size charge corrections, 8 runs: 2 to 3 s each on 4 vCPUs, summing to 22 s.", "Its runs, timed or not, include those on the perfect crystal, and the semilocal search for the defect's structures."]}}